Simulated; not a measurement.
{"formula": "PtAu(SO4)2", "space_group": "C2/m", "property": "orbital make-up of the electronic states", "method": {"name": "r²SCAN, with Löwdin's projections of the states", "program": "our DFT code", "known_error": "In our tests on 61 crystals, our DFT code and VASP agreed within 0.05 eV on a centre and 1 point on a share nine times in ten, but another choice of orbitals often changes a share by 10 to 60% of itself, and typically moves a centre by 0.1 eV, or by 0.3 for an early metal's d and 0.7 for a metal's p."}, "notes": ["Our DFT code projects the states on free atoms' orbitals, made orthogonal by Löwdin's method, and our own script averages over energy, so counts and shares are approximate.", "A shell's centre is the mean energy of the middle 80% of its filled states, over all its element's atoms, and its marks are the means around their 10% and 90% points. Its count includes its share of the bonds, so a formally empty shell has one too.", "What a shell has below the lowest energy that is counted, as in the 2s bands of N, O and F, is left out, so its count can be short.", "Energies are from the valence-band top, and states are counted down to −12 eV. A shell may have gaps between its marks, so its centre is a mean and needn't be a level. Weight in a distant band can pull a mark far out, and the centre too.", "The shares of the highest filled and the lowest empty state are means over any states that are degenerate with them. Those within 0.3 eV can differ, since a flatter band nearby can outweigh that state.", "The rest of the states lies in shells that aren't named, such as most elements' outer s, or in no orbital, as between the atoms. Most metals' empty p shells aren't projected on, so their neighbours' counts and shares take in part of that weight.", "These states are calculated without spin–orbit coupling, which would split Au 5d and Pt 5d.", "The remaining notes are on the crystal's structure and ground state.", "With spin–orbit coupling a gap in r²SCAN is usually too narrow, so it needn't be nearer the real one than the gap without.", "The magnetic orders were compared without spin–orbit coupling, which is strong on Pt, and can change which is lowest.", "r²SCAN can choose the wrong magnetic order, or give one to a crystal that really has none."], "caution": "The crystal's structure or ground state is in some doubt; see the notes after the results.", "structure": {"cell": {"a": 8.718, "b": 5.131, "c": 8.217, "beta": 105.29}, "sites": [["Pt", "2a", 0, 0, 0], ["Au", "2c", 0, 0, 0.5], ["S", "4i", 0.3305, 0, 0.7973], ["O", "4i", 0.2368, 0, 0.6201], ["O", "4i", 0.2453, 0, 0.9262], ["O", "8j", 0.0625, 0.2645, 0.1878]], "relaxed_in": "r²SCAN", "starting_structure": "a calculated one from the Alexandria database"}, "values": {"filled_shells": {"Pt 5d": {"electrons_per_atom": 8.0, "centre_eV": -3.11, "lower_mark_eV": -7.4, "upper_mark_eV": -1.0}, "Au 5d": {"electrons_per_atom": 9.6, "centre_eV": -1.13, "lower_mark_eV": -3.6, "upper_mark_eV": -0.3}, "S 3p": {"electrons_per_atom": 1.2, "centre_eV": -7.76, "lower_mark_eV": -9.0, "upper_mark_eV": -4.0}, "O 2p": {"electrons_per_atom": 4.8, "centre_eV": -4.69, "lower_mark_eV": -8.9, "upper_mark_eV": -1.7}}, "shares_within_0.3_eV_of_the_valence_band_top_percent": {"Au 5d": 49, "O 2p": 22, "Pt 5d": 7, "S 3p": 1, "the rest": 21}, "shares_within_0.3_eV_of_the_conduction_band_bottom_percent": {"Pt 5d": 64, "O 2p": 21, "S 3p": 2, "Au 5d": 1, "the rest": 12}, "shares_of_the_highest_filled_state_percent": {"Au 5d": 44, "O 2p": 27, "Pt 5d": 11, "the rest": 18}, "shares_of_the_lowest_empty_state_percent": {"Pt 5d": 68, "O 2p": 17, "S 3p": 2, "the rest": 12}}, "ground_state": {"method": "r²SCAN", "program": "our DFT code", "energy_above_hull_meV_per_atom": 83, "magnetic_order": "antiferromagnetic"}, "notes_on_the_results": {"notes": ["The remaining notes are on the crystal's structure and ground state.", "Without a U, the gap in r²SCAN of a compound with moments on an open d shell can be several times too narrow."]}, "run_times": {"this_property": ["Our DFT code, r²SCAN single point with density of states (24 atoms, 144 k-points, 1,008-point k-mesh for the density of states, spin-polarised): 90 s on 16 vCPUs (AMD EPYC)."]}}